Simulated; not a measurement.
{"formula": "TaCuZn2", "space_group": "P4mm", "property": "Bader charges", "method": {"name": "r²SCAN, with Bader's analysis of the density", "program": "our DFT code", "known_error": "In our tests on over 100 crystals, our DFT code's and VASP's mean charges of an element differed by 0.01 e in the median, and by about 0.3 e at most, in perchlorates, where our DFT code's match a calculation with all the electrons."}, "notes": ["Sites are numbered by element in the order of the structure's list, and are given only where an element's atoms differ by 0.05 e or more.", "A Bader charge is not an oxidation state: in a salt it's usually smaller, and in an alloy it also counts how the atoms share the space.", "Our own script averages the atoms' charges, and gives any maximum of the density on a bond between two like atoms of a non-metal or metalloid to those atoms.", "Electrons between the atoms, as in an electride, count as an atom's unless the density has a maximum there.", "The values leave out spin–orbit coupling."], "structure": {"cell": {"a": 2.821, "c": 7.14}, "sites": [["Ta", "1a", 0, 0, 0], ["Cu", "1b", 0.5, 0.5, 0.2624], ["Zn", "1a", 0, 0, 0.4777], ["Zn", "1b", 0.5, 0.5, 0.723]], "relaxed_in": "r²SCAN", "starting_structure": "a calculated one from the Alexandria database"}, "values": {"mean_charges_e": {"Ta": 0.66, "Cu": -0.46, "Zn": -0.1}, "charges_of_unlike_sites_e": {"Zn1": 0.07, "Zn2": -0.27}, "mean_basin_volumes_Å3": {"Ta": 15.9, "Cu": 13.4, "Zn": 13.7}}, "ground_state": {"method": "r²SCAN", "program": "our DFT code", "energy_above_hull_meV_per_atom": 87, "magnetic_order": "none"}, "run_times": {"this_property": ["Our DFT code, r²SCAN single point with Bader charges (4 atoms, 3,888 k-points): 40 s on 4 vCPUs (Intel Xeon)."]}}